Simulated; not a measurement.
{"formula": "C2H4AgN3S2", "space_group": "P2_1/c", "property": "band gap under pressure", "method": {"name": "r²SCAN+rVV10, from cells of slightly less and more volume with the shape and atoms relaxed, at 0 K", "program": "dft", "known_error": "In our tests of r²SCAN on nine mostly stiff crystals without moments, the gap's dE/d ln V was on average 1.0 eV from the measured one and its dE/dP 7 meV per GPa, though a soft crystal's error per GPa can be many times that."}, "notes": ["Its molecules, chains or layers are only weakly bound to one another, so the modulus, and any slope per GPa, is rough.", "The remaining notes are on the crystal's structure and ground state.", "r²SCAN+rVV10 puts Cu's and Ag's filled d levels too high, so such a compound's gap is typically 0.6 to 1.1 eV too narrow, and can close."], "caution": "Some of these results are doubtful; see the notes after them.", "values": {"gap_slope_with_pressure_meV_per_GPa": null, "gap_slope_with_log_volume_eV": null, "least_direct_gap_slope_with_log_volume_eV": null, "hydrostatic_bulk_modulus_GPa": 18.4}, "structure": {"cell": {"a": 4.264, "b": 16.613, "c": 9.066, "beta": 110.54}, "sites": [["Ag", "4e", 0.2259, 0.0691, 0.0201], ["C", "4e", 0.1044, 0.6676, 0.2187], ["C", "4e", 0.4257, 0.605, 0.7961], ["N", "4e", 0.1253, 0.2237, 0.339], ["N", "4e", 0.1999, 0.6231, 0.1203], ["N", "4e", 0.3962, 0.161, 0.6716], ["H", "4e", 0.079, 0.6288, 0.0026], ["H", "4e", 0.2041, 0.2411, 0.7669], ["H", "4e", 0.2457, 0.2282, 0.4571], ["H", "4e", 0.3664, 0.5779, 0.1615], ["S", "4e", 0.177, 0.526, 0.7575], ["S", "4e", 0.2705, 0.6543, 0.421]], "relaxed_in": "r²SCAN+rVV10", "starting_structure": "a measured one from the Crystallography Open Database"}, "ground_state": {"method": "r²SCAN+rVV10", "program": "dft", "energy_above_hull_meV_per_atom": 89, "band_gap_eV": 2.89, "magnetic_order": "none"}, "notes_on_the_results": {"notes": ["With 2% less and more volume (steps of 0.02 in ln V), and the shape and atoms relaxed, the pressure changes by +0.41 and −0.33 GPa, which is a bulk modulus of 18.4 GPa. Each 1% of volume changes a by 0.58%, b by 0.05% and c by 0.56%, and the angles too.", "The r²SCAN+rVV10 gap changes by −80 meV when squeezed and by +99 meV when stretched. Those make no single slope. The squeezed side alone gives a dE/d ln V of 4.00 eV and the stretched side 4.97, and neither counts as a result.", "The least direct gap changes by −80 meV when squeezed and by +99 meV when stretched. Those make no single slope. The squeezed side alone gives a dE/d ln V of 4.00 eV and the stretched side 4.97, and neither counts as a result."]}, "run_times": {"this_property": ["r²SCAN+rVV10 relaxation in a fixed cell, 9 runs (48 atoms, 72 k-points): from 35 s (1 step) to 1.9 min (7 steps) on 16 vCPUs (Intel Xeon), summing to 12 min.", "r²SCAN+rVV10 single point with band energies, 3 runs (48 atoms, 16 k-points): from 28 s (bands at 32 k-points) to 40 s (bands at 55 k-points) on 16 vCPUs (Intel Xeon), summing to 97 s.", "Together these used 3.7 vCPU-hours."]}}